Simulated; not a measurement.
{"formula": "ZrNF", "space_group": "R-3m", "property": "refractive index and optical absorption", "method": {"name": "r²SCAN by independent particles, moved to HSE06's gap, without excitons, local fields, phonons or spin–orbit coupling", "program": "dft", "known_error": "In our tests on 54 crystals with direct gaps over 1.2 eV, it missed the refractive index measured below the gap by 3% on average, while Abbe numbers were about a quarter too high, and absorption near the edge was often only half the measured."}, "notes": ["The onsets share the error of HSE06's gap. In our tests on 150 semiconductors to which it gave 1 to 4 eV, HSE06 missed the measured gap by 0.3 eV on average, and was up to about 1 eV too narrow in ionic ones.", "Coordinates of k are in the reciprocal axes of the conventional cell.", "The remaining notes are on the crystal's structure and ground state.", "The gap in r²SCAN is typically 20 to 30% too narrow, by our tests."], "caution": "The crystal's structure or ground state is in some doubt; see the notes after the results.", "values": {"refractive_index_at_long_wavelengths": 2.33, "electronic_permittivity": 5.42, "refractive_index_at_589_nm": 2.41, "refractive_index_at_589_nm_by_polarisation": {"across c": 2.47, "along c": 2.3}, "birefringence_at_long_wavelengths": 0.143, "birefringence_at_589_nm": 0.162, "abbe_number": 22, "onset_of_direct_absorption_at_1_per_μm_eV": 3.55, "onset_above_band_gap_eV": 0.36, "onset_of_direct_absorption_at_10_per_μm_eV": 4.5, "direct_absorption_at_589_nm_per_μm": 0, "efficiency_of_an_ideal_solar_cell_0.5_μm_thick_by_direct_absorption_percent": 1.7}, "structure": {"cell": {"a": 3.651, "c": 18.371}, "sites": [["Zr", "6c", 0, 0, 0.2362], ["N", "6c", 0, 0, 0.1199], ["F", "6c", 0, 0, 0.3673]], "relaxed_in": "r²SCAN", "starting_structure": "a calculated one from the Alexandria database"}, "ground_state": {"method": "r²SCAN", "program": "dft", "energy_above_hull_meV_per_atom": 40, "magnetic_order": "none"}, "notes_on_the_results": {"notes": ["Every transition is moved up by 0.75 eV, which makes the least direct gap 3.19 eV, as in HSE06. That is also its band gap.", "The transition across r²SCAN's least direct gap, at a point near k = (0.33, 0.33, 0), is weak: its Kane energy 2|p|²/m is 0.07 eV, as a mean over polarisations (0.00 across c and 0.21 along c). The first transition at that point whose mean Kane energy is 1 eV or more lies 2.23 eV higher.", "Direct absorption that is under 1 per μm, but can still matter in a thick piece, begins at the least direct gap of 3.19 eV.", "Some polarisation reaches 1 per μm at 3.19 eV, and at 4.28 eV all of them do, a spread of 1.09 eV. By axis, it is first reached at 4.28 eV across c and 3.19 eV along c.", "Up to 10 eV, the mean ε₂, smoothed by 0.1 eV, has peaks of 5.5 at 5.0 eV, 8.0 at 6.1 eV and 7.8 at 8.0 eV.", "Sunlight (AM1.5G) offers 1.1 mA/cm² above the band gap of 3.19 eV, of which a film 500 nm thick on a mirror, with no reflection at its front, absorbs 0.7. With only the radiative loss of a perfect absorber with that gap, a film's efficiency would be 1.7%.", "The remaining notes are on the crystal's structure and ground state.", "The crystal lies 40 meV per atom above another structure of this formula, one from the Materials Project in space group P2_1/c."]}, "run_times": {"this_property": ["HSE06 single point with band energies (6 atoms, 196 k-points, bands at 1 k-point): 10 s on 16 vCPUs (AMD EPYC).", "r²SCAN single point with independent-particle optics (6 atoms, 256 k-points, 51 bands, k·p interpolation between the k-points): 18 s on 4 vCPUs (AMD EPYC).", "r²SCAN single point with independent-particle optics (6 atoms, 256 k-points, 1 k-point for the optics, 19 empty bands): 6 s on 4 vCPUs (AMD EPYC).", "Together these used 4.3 vCPU-minutes."]}}